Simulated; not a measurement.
{"formula": "Yb2CoFeO6", "space_group": "C2/m", "property": "band gap", "method": {"name": "HSE06, without phonons or spin–orbit coupling", "program": "dft", "known_error": "In our tests on 44 magnetic insulators of 3d metals, HSE06 missed the measured gap, mostly an edge of absorption, by 0.7 eV on average, and was usually too wide."}, "notes": ["The least direct gap is taken within one spin.", "If this gap lies between the filled and the empty d levels of Co, HSE06 may overstate it, since in pyrite it sets such levels over 1 eV farther apart than GW does (Zhang and Jiang, 2021, Front. Chem. 9, 747972).", "HSE06 can hold up moments and open a false gap in a compound that is really a metal, as many with one d electron or a mixed valence are.", "Excitations within a partly filled d shell can absorb light far below this gap.", "HSE06 with spin–orbit coupling isn't set up here for magnets.", "Spin–orbit coupling, which is left out, splits a partly filled f shell, and may change this gap markedly.", "Coordinates of k are in the reciprocal axes of the conventional cell.", "The remaining notes are on the crystal's structure and ground state.", "r²SCAN binds trivalent Yb too weakly, by about 0.6 eV for each Yb atom beyond its usual error, and divalent YbCl₂ by 0.4, in our tests against measurement. It also puts Yb's filled 4f levels too high, which narrows the gap of a compound of divalent Yb or closes it.", "The ground state's two gaps alone don't show whether spin–orbit coupling has inverted the bands.", "r²SCAN+U can choose the wrong magnetic order, or give one to a crystal that really has none.", "With a U, an order of the d orbitals can distort a crystal far more than it really does."], "values": {"band_gap_eV": 2.81, "gap_type": "between opposite spins", "valence_top_at": "zone-boundary point k = (1, 0, −0.5)", "conduction_bottom_at": "Γ", "least_direct_gap_eV": 3.39, "least_direct_gap_at": "Γ", "band_gap_with_spin_orbit_eV": null, "sizes_of_the_largest_moments_within_atomic_spheres_μB": {"Fe": 3.98, "Yb": 0.99, "Co": 0.13, "O": 0.1}}, "structure": {"cell": {"a": 9.168, "b": 5.263, "c": 5.33, "beta": 124.34}, "sites": [["Yb", "4i", 0.2534, 0, 0.778], ["Co", "2a", 0, 0, 0], ["Fe", "2d", 0, 0.5, 0.5], ["O", "4i", 0.2447, 0, 0.3564], ["O", "8j", 0.0646, 0.2464, 0.8204]], "relaxed_in": "r²SCAN+U (U = 2.3 eV on Co and 2.5 eV on Fe)", "starting_structure": "a calculated one from the Alexandria database"}, "ground_state": {"method": "r²SCAN+U", "program": "dft", "energy_above_hull_meV_per_atom": 83, "band_gap_eV": 0.15, "band_gap_with_spin_orbit_eV": 0.06, "magnetic_order": "ferromagnetic", "kind_of_order_is_decided_in_this_method": false}, "notes_on_the_results": {"notes": ["The valence top is in the majority spin, and the conduction bottom in the other.", "The remaining notes are on the crystal's structure and ground state.", "The crystal's relaxation began in space group R-3 with 10 atoms in the primitive cell, and didn't keep that symmetry."]}, "run_times": {"this_property": ["HSE06 single point with band energies (10 atoms, 4×4×4 k-mesh, bands at 2 k-points, spin-polarised): 5.2 min on 16 vCPUs (Intel Xeon)."]}}